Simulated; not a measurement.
{"material": "amorphous Si₅₉Y₂₉Sc₁₂ oxide", "family": "silicate, aluminate and oxynitride glasses", "design": {"Al": 0, "Mg": 0, "Sr": 0, "La": 0, "Y": 29, "Sc": 12, "Ta": 0, "Ti": 0, "nitrogen": 0}, "nominal_atomic_percent": {"Si": 21.11, "Y": 10.38, "Sc": 4.29, "O": 64.22}, "method": "A learned potential (a NEP fitted to r²SCAN) cooled 16 melts of about 398 atoms from 3872 K at 7 K/ps in LAMMPS. Anions were kept from pairing in the melts, and any percentage of N in the name is of the anions. The densities and neighbours are the potential's, at 300 K, over the 16 that stayed amorphous. The mean coordination counts the anions around a cation, which lie within 2.75 Å of Sc, 2.1 Å of Si and 3 Å of Y. The neighbours are counted in the same way. The rest are means over small cells, which the potential quenched faster. r²SCAN in the DFT code relaxed the atoms without spin, in a cell whose volume the potential had set, and HSE06 was run on the result. A gap lies between a cell's highest filled and lowest empty levels at Γ, so tail and defect states count. The formation energy is from the elements' crystals and O₂ and N₂ molecules, with no correction. The quench is many orders of magnitude faster than any real melt's, and the glass has no hydrogen or pores, so a deposited film may be denser or lighter. This composition may crystallise or unmix when it is really melted.", "check_against_measurements": {"summary": "This method's density was compared with 56 measurements on bulk silicate, aluminate and oxynitride glasses, of which 23 were new after the potential's last refit. It was 4% low on average and 11% low at worst, in the only glass with Ta, and a change between two glasses was off by 3.7% (root mean square). Only one glass had Ti, and every one with nitrogen also had Mg, Sr, Sc, Y or La. The number density is the same quantity over the known mean mass, so it has the same errors. No deposited film was compared, and nor was any gap, formation energy or coordination number.", "properties": {"density": {"bar": "met", "least_change_taken_as_resolved": "8%"}, "number density": {"bar": "met", "least_change_taken_as_resolved": "8%"}}}, "density_g_per_cm3": {"mean": 3.315, "standard_error": 0.013}, "atoms_per_nm3": {"mean": 73.0, "standard_error": 0.271}, "mean_coordination": {"mean": 4.932, "standard_error": 0.012}, "formation_energy_ev_per_atom": {"mean": -3.257, "standard_error": 0.005}, "r2scan_gap_ev": {"mean": 4.583, "standard_error": 0.097}, "hse06_gap_ev": {"mean": 5.762, "standard_error": 0.113}, "each_glass_density_g_per_cm3": [3.31, 3.343, 3.343, 3.225, 3.354, 3.35, 3.278, 3.311, 3.334, 3.358, 3.336, 3.271, 3.29, 3.399, 3.208, 3.337], "neighbours": {"Sc": {"O": {"number": 5.628, "distance_angstrom": 2.149}}, "Si": {"O": {"number": 4.005, "distance_angstrom": 1.634}}, "Y": {"O": {"number": 6.533, "distance_angstrom": 2.367}}}, "small_cells": {"asked": 6, "relaxed": 6, "with_hse06": 6, "whose_relaxation_ended_early": 0, "with_crystalline_order": 0}, "run_times": ["a learned potential's quench at 7 K/ps in LAMMPS, 4 melts to a run, 4 runs (397 atoms): 4,561 to 5,145 s each on 4 vCPUs (AMD EPYC).", "a learned potential's quench of 6 small cells in LAMMPS (81 atoms): 297 s on 4 vCPUs (AMD EPYC).", "r²SCAN relaxation, 6 runs (81 atoms): 24 to 119 s each on 16 vCPUs (AMD EPYC, Intel Xeon).", "r²SCAN single point, 6 runs (81 atoms): 6 to 13 s each on 16 vCPUs (AMD EPYC, Intel Xeon).", "HSE06 single point, 6 runs (81 atoms): 9 to 17 s each on 16 vCPUs (AMD EPYC)."]}